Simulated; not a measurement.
{"formula": "Cr5O8", "space_group": "C2/m", "property": "electric field gradients and quadrupole couplings", "method": {"name": "r²SCAN+U (U = 1 eV on Cr)", "program": "dft", "known_error": "In our tests on 74 crystals, none a known magnet or with a U, 83 quadrupole couplings lay typically 10% from the measured ones, but small ones can be far off, and in four salts with nearly degenerate d orbitals Fe's Mössbauer splittings were mostly 1.6 to 3 times too large."}, "notes": ["The gradients are for atoms at rest. Vzz is the tensor's principal value of largest size. A coupling is the size of eQVzz/h, for the isotope's tabulated quadrupole moment Q (Stone, IAEA, INDC(NDS)-0833, 2021). A site's number counts its element's sites in the structure's order.", "The gradients are those of the magnetic state, whose order, uneven filling of the orbitals or slight distortion can give a site a gradient or an asymmetry that the structure's symmetry forbids. Where it makes a site's atoms differ, the largest is given. An NQR line leaves out the hyperfine field of that order, which would split it.", "The remaining notes are on the crystal's structure and ground state.", "r²SCAN+U can choose the wrong magnetic order, or give one to a crystal that really has none."], "caution": "Some of these results are doubtful; see the notes after them.", "values": {"sites": {"Cr1": {"Vzz_1e21_V_per_m2": -4.7, "asymmetry": 0.12, "isotope": "53Cr", "quadrupole_coupling_size_MHz": 17.0, "highest_NQR_line_MHz": 8.53}, "Cr2": {"Vzz_1e21_V_per_m2": 4.9, "asymmetry": 0.41, "isotope": "53Cr", "quadrupole_coupling_size_MHz": 17.8, "highest_NQR_line_MHz": 9.12}, "Cr3": {"Vzz_1e21_V_per_m2": -2.48, "asymmetry": 0.48, "isotope": "53Cr", "quadrupole_coupling_size_MHz": 8.99, "highest_NQR_line_MHz": 4.67}, "O1": {"Vzz_1e21_V_per_m2": 2.61, "asymmetry": 0.31, "Vzz_axis": "at 73° to its shortest bond (to Cr)", "isotope": "17O", "quadrupole_coupling_size_MHz": 1.61, "highest_NQR_line_MHz": 0.475}, "O2": {"Vzz_1e21_V_per_m2": 2.9, "asymmetry": 0.64, "Vzz_axis": "towards a neighbouring Cr", "isotope": "17O", "quadrupole_coupling_size_MHz": 1.79, "highest_NQR_line_MHz": 0.504}, "O3": {"Vzz_1e21_V_per_m2": -5.6, "asymmetry": 0.23, "Vzz_axis": "at 74° to its shortest bond (to Cr)", "isotope": "17O", "quadrupole_coupling_size_MHz": 3.47, "highest_NQR_line_MHz": 1.03}}}, "structure": {"cell": {"a": 9.177, "b": 5.837, "c": 4.773, "beta": 89.57}, "sites": [["Cr", "2a", 0, 0, 0], ["Cr", "4h", 0, 0.2522, 0.5], ["Cr", "4i", 0.2769, 0, 0.9871], ["O", "4i", 0.1163, 0, 0.3294], ["O", "4i", 0.3983, 0, 0.6741], ["O", "8j", 0.1323, 0.2323, 0.8375]], "relaxed_in": "r²SCAN+U (U = 1 eV on Cr)", "starting_structure": "a guess, made by putting other elements into another crystal's structure, and relaxing or resizing it with learned potentials"}, "ground_state": {"method": "r²SCAN+U", "program": "dft", "energy_above_hull_meV_per_atom": 80, "magnetic_order": "ferrimagnetic"}, "notes_on_the_results": {"notes": ["By Löwdin's projections, O1's p orbital along the axis of Vzz holds 1.64 electrons, and the two across it 1.68 each on average; O2's p orbital along the axis of Vzz holds 1.59 electrons, and the two across it 1.66 each on average; O3's p orbital along the axis of Vzz holds 1.75 electrons, and the two across it 1.64 each on average. These counts move charge from anions to cations, so they compare only between sites with like neighbours, and to about 0.03 electron. In our tests an imbalance of under 0.2 electron followed the gradient poorly.", "At Cr1, Cr2 and Cr3, a coarser mesh of k-points may change the gradient by up to a quarter, or by 0.04 × 10²¹ V/m² where it is small.", "The remaining notes are on the crystal's structure and ground state.", "The crystal's relaxation moved far from the starting structure.", "The electrons with a U may settle in several states, and this is the lowest that a search found in this cell.", "The crystal comes out as a metal with its U, which suits insulators: a U favours moments, and an order of charges or orbitals that would open a gap can be missed."]}, "run_times": {"this_property": ["r²SCAN+U single point with electric field gradients, 2 runs (13 atoms, spin-polarised): 44 s (672 k-points) and 88 s (1,512 k-points) on 16 vCPUs (AMD EPYC).", "r²SCAN+U single point (13 atoms, 672 k-points, spin-polarised): 53 s on 16 vCPUs (AMD EPYC).", "Together these used 49 vCPU-minutes."]}}